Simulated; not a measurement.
{"title": "On fluorinated bixbyite Y₂O₃(111), with 3.1 F per nm², one Y atom takes 3 H in exchange for the surface's halide", "sort": "ligand exchange", "process": "A model of a step in thermal atomic layer etching. Materials and reagents are varied systematically, so this pair needn't be a known or workable etch.", "surface": "fluorinated bixbyite Y₂O₃(111), with 3.1 F per nm². The reacting atom is one of the top Y atoms, chosen for its bonds to F. It starts with 3 O and 3 F as neighbours, of which no F is terminal.", "notation": "Each energy is that of its equation's right side less the left, so it's negative where energy is released. What isn't in square brackets is a gas.", "series": [{"series": "On fluorides and fluorinated surfaces, a metal atom takes 3 H in exchange for the surface's halide", "what_changes": "the surface", "here": "fluorinated bixbyite Y₂O₃(111), with 3.1 F per nm²"}, {"series": "On fluorinated bixbyite Y₂O₃(111), with 3.1 F per nm², one Y atom takes 3 of an anionic ligand in exchange for the surface's halide", "what_changes": "the ligand", "here": "H"}, {"series": "On fluorinated bixbyite Y₂O₃(111), with 3.1 F per nm², one Y atom takes one H after another", "what_changes": "their number", "here": 3}, {"series": "On fluorides and fluorinated surfaces, a metal atom takes as many H as its valence", "what_changes": "the surface", "here": "fluorinated bixbyite Y₂O₃(111), with 3.1 F per nm²"}], "method": {"slab": "The slab was cut from the bulk crystal, with 3 trilayers, of which the lowest is held. Some of the top layer's O were each exchanged for two F, at places that were sought with the learned potential PET-MAD and ranked in r²SCAN+rVV10. Its back has the same ending, which is held too. For this record DFT relaxed all but the 43 held atoms of the slab's 126 (Y₄₈O₆₆F₁₂), in a periodic cell of 14.97 by 14.97 Å at 120° (1.94 nm²) that is 27.5 Å high.", "dft": "Plane-wave PAW DFT in our DFT code, with a cutoff of 570 eV (around which the plane waves fade out), the Γ point alone, Gaussian smearing of 0.02 eV and a dipole correction. Each gas is one molecule in a box, at the same cutoff. Structures were converged on r²SCAN+rVV10's own forces, to 0.03 eV/Å unless a doubt says otherwise, by our optimiser, in which a learned potential only chooses the next point. Each energy is then a single point with a search for lower electronic states, magnetic ones included. The values in HSE06-D3(BJ), rev-vdW-DF2, RPBE and ωB97M-V are such single points on r²SCAN+rVV10's structures, and not those methods' own minima or saddles. RPBE has no dispersion term, so can put a state that dispersion binds, as it does a large adsorbed molecule, far too high.", "search": "Each changed surface was searched with the potential PET-MAD-S 1.6, learned from r²SCAN without spin, with D3(BJ) added, in 432 to 528 relaxations from random starts, short hot dynamics, ligands placed anew and hops of anions. Only forms in which every ligand is whole and bonded to the reacting atom, and no other metal atom has moved by over 1.6 Å, were counted. Those counts include a deeper search, from new starts and with more moves of anions, for the surface with 2 H on its Y atom and 2 F fewer, the surface with 3 H on its Y atom and 3 F fewer and the surface without its Y atom and 3 F. The vacancy was also searched without the limit on moves, which found nothing over 0.1 eV below the given form. More starts were then made from these states' forms and their relatives' (with other ligands, or more or fewer, on this slab or a like one), and most were first relaxed and ranked with a second learned potential. Such a start led DFT to the given form of [the surface without its Y atom and 3 F]. This record's counts and times leave out that ranking, and the starts that weren't kept. Molecules' shapes and spins were searched with the learned potential OrbMol-v2. DFT relaxed the lowest one or few of each, and its own lowest is given. A lower form may exist."}, "known_errors": ["This sort missed our check against the temperatures at which chlorosilanes and TiCl₄ begin to etch fluoride powders, which tests only an order. Over 17 cases, the energy of an atom's whole removal from one flat face in r²SCAN+rVV10 put 28 of 38 like pairs (74%) in the measured order, where the mark was 75% and chance gives 50%. Those cases rest on seven slabs, and no other ligand or sort of surface was tested.", "A search with twice the effort and another seed led DFT to a form of one of the changed surfaces over 0.1 eV lower in 11 of 46 repeated cases (by up to 1.33 eV). Those repeats were made without any deeper search. On halides, slabs with 1.5 to 2.1 times the atoms changed 12 cases' energies by 0.076 eV on average (2.1% of their mean size), and by at most 0.22. VASP, on the same structures and where it found the same total moments, changed 26 cases' energies by 0.035 eV on average (1.3% of their mean size), and by at most 0.18. A finer k-mesh changed 24 cases' energies by 0.007 eV on average (0.2% of their mean size), and by at most 0.08.", "With two or more ligands on the atom, one search alone can miss a far lower form. ", "Molecules and crystals passed our check of the changes between like cases, against measured or tabulated enthalpies, which include the vibrations that these energies lack. r²SCAN+rVV10's mean errors, with their shares of the enthalpies' mean size, were 0.17 eV (5%) for 19 sublimations of halides, 0.10 eV (9%) for 13 gaseous dimers and adducts, 0.31 eV (33%) for 9 gas reactions that each exchange two to four F for Cl (half of it from InF₃ alone) and 0.33 eV (35%) for 4 reactions that form gaseous acetylacetonates. In the first two groups its values mostly lie above the enthalpies. On r²SCAN+rVV10's structures the four shares were 4, 8, 50 and 52% in HSE06-D3(BJ); 11, 10, 39 and 46% in rev-vdW-DF2; 43, 42, 41 and 53% in RPBE; 4, 5, 35 and 24% in ωB97M-V.", "Energies are electronic ones, extrapolated to no smearing, with no zero-point, thermal or entropy terms and no spin–orbit coupling. They hold for this slab and coverage, and the slab's size wasn't varied for this case.", "These are differences between minima. No barrier was calculated, nor any decomposition of the ligands, and each gas is the one written molecule, though some would condense or form larger ones."], "values": [{"quantity": "energy to take up the last ligand from its acid", "definition": "[the surface with 2 H on its Y atom and 2 F fewer] + H₂ → [the surface with 3 H on its Y atom and 3 F fewer] + HF", "eV": {"r²SCAN+rVV10": 2.48, "HSE06-D3(BJ)": 2.24, "rev-vdW-DF2": 2.37, "RPBE": 2.18, "ωB97M-V": 2.38}, "agreement": "The 4 methods with dispersion agree on the sign, and span 0.24 eV, or 10% of r²SCAN+rVV10's value. RPBE, without dispersion, has the same sign as r²SCAN+rVV10."}, {"quantity": "energy for the atom to leave with its ligands", "definition": "[the surface with 3 H on its Y atom and 3 F fewer] → [the surface without its Y atom and 3 F] + YH₃", "eV": {"r²SCAN+rVV10": 8.6, "HSE06-D3(BJ)": 8.55, "rev-vdW-DF2": 7.95, "RPBE": 6.41, "ωB97M-V": 8.81}, "agreement": "The 4 methods with dispersion agree on the sign, and span 0.86 eV, or 10% of r²SCAN+rVV10's value. RPBE, without dispersion, has the same sign as r²SCAN+rVV10."}, {"quantity": "energy for the atom to leave as its plain halide", "definition": "[the starting surface] → [the surface without its Y atom and 3 F] + YF₃", "eV": {"r²SCAN+rVV10": 8.57, "HSE06-D3(BJ)": 8.31, "rev-vdW-DF2": 7.67, "RPBE": 5.84, "ωB97M-V": 8.84}, "agreement": "The 4 methods with dispersion agree on the sign, and span 1.17 eV, or 14% of r²SCAN+rVV10's value. RPBE, without dispersion, has the same sign as r²SCAN+rVV10."}, {"quantity": "energy of the whole removal from this site", "definition": "[the starting surface] + 3 H₂ → [the surface without its Y atom and 3 F] + YH₃ + 3 HF", "eV": {"r²SCAN+rVV10": 16.03, "HSE06-D3(BJ)": 15.27, "rev-vdW-DF2": 15.07, "RPBE": 12.95, "ωB97M-V": 15.96}, "agreement": "The 4 methods with dispersion agree on the sign, and span 0.96 eV, or 6% of r²SCAN+rVV10's value. RPBE, without dispersion, has the same sign as r²SCAN+rVV10."}, {"quantity": "energy to take up the last ligand from another reagent", "definition": "[the surface with 2 H on its Y atom and 2 F fewer] + SiH₄ → [the surface with 3 H on its Y atom and 3 F fewer] + SiH₃F", "eV": {"r²SCAN+rVV10": 1.32, "HSE06-D3(BJ)": 1.24, "rev-vdW-DF2": 1.27, "RPBE": 1.2, "ωB97M-V": 1.28}, "agreement": "The 4 methods with dispersion agree on the sign, and span 0.08 eV, or 6% of r²SCAN+rVV10's value. RPBE, without dispersion, has the same sign as r²SCAN+rVV10."}, {"quantity": "energy of the whole removal from this site by that reagent", "definition": "[the starting surface] + 3 SiH₄ → [the surface without its Y atom and 3 F] + YH₃ + 3 SiH₃F", "eV": {"r²SCAN+rVV10": 12.56, "HSE06-D3(BJ)": 12.27, "rev-vdW-DF2": 11.77, "RPBE": 10.03, "ωB97M-V": 12.65}, "agreement": "The 4 methods with dispersion agree on the sign, and span 0.88 eV, or 7% of r²SCAN+rVV10's value. RPBE, without dispersion, has the same sign as r²SCAN+rVV10."}], "notes": ["In the search for the surface with 2 H on its Y atom and 2 F fewer, the learned potential met a form 0.11 eV below its own lowest, in which a ligand broke up or bonded to another atom than a metal's, and which DFT didn't calculate. That potential is unreliable where electrons pass to such a metal: it put a hydride on ZrF₄ 2.2 eV lower with its H moved to an F, which in r²SCAN+rVV10 is 2.7 eV higher.", "With 2 H, a form with a ligand on a neighbouring atom may lie lower.", "In the search for the surface with 3 H on its Y atom and 3 F fewer, the learned potential met a form 0.15 eV below its own lowest, in which a ligand broke up or bonded to another atom than a metal's, and which DFT didn't calculate. That potential is unreliable where electrons pass to such a metal: it put a hydride on ZrF₄ 2.2 eV lower with its H moved to an F, which in r²SCAN+rVV10 is 2.7 eV higher.", "With 3 H, a form with a ligand on a neighbouring atom may lie lower."], "states": {"about": "All of these are r²SCAN+rVV10's, unless a key names another method. An atom's number is its place in the cell, and a bonded neighbour is any atom within about 1.3 times the sum of the covalent radii. A slab's gap and edges are those of the whole thin slab at its k-points, surface states and underside included, so they aren't the material's own. Where a molecule has no bound empty level, its LUMO is a state of its box. The dipole is the whole cell's, and is positive where its positive end is on top. Numbers differ from state to state. Positions are those of the reacting atom, its ligands and their bonded neighbours, or of the atoms around a vacancy, with the vacuum along +z.", "each": [{"state": "the starting surface", "formula": "Y₄₈O₆₆F₁₂", "bonded_neighbours_Å": {"Y102": "O86 2.19, O85 2.19, O84 2.19, F121 2.33, F123 2.33, F122 2.33"}, "bonds_that_tie_it_to_the_surface_Å": {"Y102": [2.19, 2.19, 2.19, 2.33, 2.33, 2.33]}, "bader_charges_e": {"Y102": 2.26}, "gap_eV": {"r²SCAN+rVV10": 4.25, "HSE06-D3(BJ)": 5.17}, "band_edges_from_the_vacuum_eV": {"r²SCAN+rVV10": {"highest_filled": -6.06, "lowest_empty": -1.8}, "HSE06-D3(BJ)": {"highest_filled": -6.75, "lowest_empty": -1.59}}, "dipole_e_Å": 0.07, "positions_Å": "O84 9.13 14.06 12.33; O85 7.61 10.98 12.33; O86 5.71 13.84 12.33; Y102 7.48 12.96 13.26; F121 7.43 14.99 14.40; F122 9.27 11.99 14.40; F123 5.75 11.90 14.40"}, {"state": "the surface with 2 H on its Y atom and 2 F fewer", "formula": "Y₄₈H₂O₆₆F₁₀", "other_starts_relaxed_by_dft_lie_higher_by_eV": [0.13, 0.33], "bonded_neighbours_Å": {"Y102": "O85 2.18, O86 2.18, O84 2.18, F121 2.34, H126 2.34, H125 2.34"}, "bonds_that_tie_it_to_the_surface_Å": {"Y102": [2.18, 2.18, 2.18, 2.34]}, "ligands'_bonds_to_metal_atoms_Å": ["H: H125–Y99 2.36, H125–Y102 2.34, H125–Y109 2.45", "H: H126–Y100 2.36, H126–Y102 2.34, H126–Y110 2.45"], "rise_from_its_starting_place_Å": -0.02, "bader_charges_e": {"Y102": 2.17, "H125": -0.74, "H126": -0.74, "sum over the ligands": -1.48}, "gap_eV": {"r²SCAN+rVV10": 4.3, "HSE06-D3(BJ)": 5.21}, "dipole_e_Å": 0.02}, {"state": "the surface with 3 H on its Y atom and 3 F fewer", "formula": "Y₄₈H₃O₆₆F₉", "other_starts_relaxed_by_dft_lie_higher_by_eV": [0.1, 0.32], "bonded_neighbours_Å": {"Y102": "O86 2.18, O85 2.18, O84 2.18, H124 2.34, H126 2.34, H125 2.34"}, "bonds_that_tie_it_to_the_surface_Å": {"Y102": [2.18, 2.18, 2.18]}, "ligands'_bonds_to_metal_atoms_Å": ["H: H124–Y99 2.36, H124–Y102 2.34, H124–Y109 2.45", "H: H125–Y100 2.36, H125–Y102 2.34, H125–Y110 2.45", "H: H126–Y101 2.36, H126–Y102 2.34, H126–Y111 2.45"], "rise_from_its_starting_place_Å": -0.03, "bader_charges_e": {"Y102": 2.13, "H124": -0.74, "H125": -0.74, "H126": -0.74, "sum over the ligands": -2.22}, "gap_eV": {"r²SCAN+rVV10": 4.31, "HSE06-D3(BJ)": 5.23}, "band_edges_from_the_vacuum_eV": {"r²SCAN+rVV10": {"highest_filled": -6.12, "lowest_empty": -1.81}, "HSE06-D3(BJ)": {"highest_filled": -6.8, "lowest_empty": -1.58}}, "dipole_e_Å": -0.01, "positions_Å": "O84 9.13 14.07 12.33; O85 7.62 10.98 12.33; O86 5.70 13.83 12.33; Y99 5.62 9.84 13.20; Y100 11.11 12.91 13.20; Y101 5.71 16.12 13.20; Y102 7.48 12.96 13.22; Y109 3.82 13.11 13.55; Y110 9.18 9.71 13.55; Y111 9.45 16.05 13.55; H124 5.76 11.88 14.38; H125 9.28 12.01 14.38; H126 7.41 14.99 14.38"}, {"state": "H₂", "formula": "H₂", "bonded_neighbours_Å": {"H1": "H2 0.74"}, "bader_charges_e": {"H1": 0.0, "H2": 0.0}}, {"state": "HF", "formula": "HF", "bonded_neighbours_Å": {"H1": "F2 0.92"}, "bader_charges_e": {"H1": 0.72, "F2": -0.72}}, {"state": "the surface without its Y atom and 3 F", "formula": "Y₄₇O₆₆F₉", "other_starts_relaxed_by_dft_lie_higher_by_eV": [0.17, 0.38, 0.61], "bonded_neighbours_Å": {"O85": "Y109 2.07, Y61 2.15, Y99 2.30", "O84": "Y110 2.07, Y59 2.15, Y100 2.30", "O86": "Y108 2.07, Y60 2.15, Y101 2.31", "F121": "Y109 2.23, Y100 2.24", "F122": "Y108 2.23, Y99 2.24", "F120": "Y110 2.23, Y101 2.24", "Y110": "O84 2.07, O117 2.23, O88 2.24, O92 2.28, F120 2.23", "Y108": "O86 2.07, O119 2.23, O89 2.23, O90 2.28, F122 2.23"}, "gap_eV": {"r²SCAN+rVV10": 3.64, "HSE06-D3(BJ)": 4.48}, "dipole_e_Å": 0.29, "positions_Å": "O84 9.35 14.15 12.23; O85 7.58 10.74 12.23; O86 5.52 13.98 12.23; Y108 4.05 13.18 13.46; Y110 9.39 15.81 13.46; F120 7.50 15.48 14.60; F121 9.66 11.68 14.60; F122 5.29 11.71 14.60"}, {"state": "YH₃", "formula": "YH₃", "bonded_neighbours_Å": {"Y1": "H4 1.97, H3 1.97, H2 1.97"}, "bader_charges_e": {"Y1": 2.01, "H2": -0.67, "H3": -0.67, "H4": -0.67}, "homo_lumo_gap_eV": {"r²SCAN+rVV10": 3.73, "HSE06-D3(BJ)": 4.23}, "positions_Å": "Y1 8.60 7.66 8.38; H2 9.18 6.51 6.89; H3 6.75 7.40 9.02; H4 9.23 9.53 8.32"}, {"state": "YF₃", "formula": "YF₃", "bonded_neighbours_Å": {"Y1": "F2 1.99, F4 1.99, F3 1.99"}, "bader_charges_e": {"Y1": 2.32, "F4": -0.77}}, {"state": "SiH₄", "formula": "SiH₄", "bonded_neighbours_Å": {"Si1": "H2 1.48, H4 1.48, H3 1.48, H5 1.48"}, "bader_charges_e": {"Si1": 2.77, "H5": -0.69}}, {"state": "SiH₃F", "formula": "SiH₃F", "bonded_neighbours_Å": {"Si1": "H3 1.48, H2 1.48, H4 1.48, F5 1.60"}, "bader_charges_e": {"Si1": 2.96, "H4": -0.7, "F5": -0.87}}]}, "run_times": ["r²SCAN+rVV10 relaxation in our DFT code, with the learned potential PET-MAD choosing the steps, 13 runs (122 to 126 atoms): 54 to 151 s each on 16 vCPUs (AMD EPYC, AMD EPYC 9755, Intel Xeon).", "r²SCAN+rVV10 single point in our DFT code, with a search for lower electronic states, 13 runs (122 to 126 atoms): 121 to 297 s each on 16 vCPUs (AMD EPYC, AMD EPYC 9755, Intel Xeon).", "search for low forms with the learned potential PET-MAD and D3(BJ), 9 runs (122 to 126 atoms): 965 to 3,004 s each on 16 vCPUs (AMD EPYC, Intel Xeon).", "search for low forms with the learned potential PET-MAD and D3(BJ) (126 atoms): 2,419 s on 32 vCPUs (AMD EPYC).", "rev-vdW-DF2 single point in our DFT code, with a search for lower electronic states, 4 runs (122 to 126 atoms): 57 to 161 s each on 16 vCPUs (AMD EPYC, AMD EPYC 9755, Intel Xeon).", "RPBE single point in our DFT code, with a search for lower electronic states, 4 runs (122 to 126 atoms): 53 to 110 s each on 16 vCPUs (AMD EPYC, AMD EPYC 9755, Intel Xeon).", "HSE06-D3(BJ) single point in our DFT code, with a search for lower electronic states (126 atoms): 28 s on one H200.", "ωB97M-V single point in our DFT code, with a search for lower electronic states (126 atoms): 46 s on one H200.", "HSE06-D3(BJ) single point in our DFT code, with a search for lower electronic states (126 atoms): 732 s on 16 vCPUs (Intel Xeon 6975P-C).", "a run of our DFT code that needed more memory (126 atoms): 1,272 s on 16 vCPUs (AMD EPYC 9755).", "ωB97M-V single point in our DFT code, with a search for lower electronic states, 3 runs (122 to 126 atoms): 56 to 58 s each on one H100.", "HSE06-D3(BJ) single point in our DFT code, with a search for lower electronic states, 2 runs (122 to 126 atoms): 22 to 23 s each on one H100.", "search for a molecule's low forms with the learned potential OrbMol-v2, 6 runs (2 to 5 atoms): 10 to 16 s each on 8 vCPUs (AMD EPYC, Intel Xeon).", "r²SCAN+rVV10 relaxation of a molecule in our DFT code, with the learned potential OrbMol-v2 choosing the steps, 6 runs (2 to 5 atoms): 10 to 37 s each on 16 vCPUs (AMD EPYC).", "r²SCAN+rVV10 single point of a molecule in our DFT code, with a search for lower electronic states, 6 runs (2 to 5 atoms): 32 to 129 s each on 8 vCPUs (AMD EPYC).", "rev-vdW-DF2 single point of a molecule in our DFT code, with a search for lower electronic states, 6 runs (2 to 5 atoms): 16 to 43 s each on 8 vCPUs (AMD EPYC).", "RPBE single point of a molecule in our DFT code, with a search for lower electronic states, 6 runs (2 to 5 atoms): 8 to 21 s each on 8 vCPUs (AMD EPYC).", "HSE06-D3(BJ) single point of a molecule in our DFT code, with a search for lower electronic states, 6 runs (2 to 5 atoms): 19 to 47 s each on 8 vCPUs (AMD EPYC).", "ωB97M-V single point of a molecule in our DFT code, with a search for lower electronic states, 6 runs (2 to 5 atoms): 66 to 215 s each on 8 vCPUs (AMD EPYC)."]}